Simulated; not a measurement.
{"formula": "Cu2PO4", "space_group": "P-1", "property": "electronic permittivity and Born charges", "method": {"name": "HSE06 perturbation theory, with the ions held, on the structure from r²SCAN, in its magnetic order", "program": "dft", "known_error": "In our tests of HSE06 on 15 magnetic insulators, beside four in which it gave no value or didn't finish, the electronic permittivity was typically 6% from the measured one, and no crystal's mean error was much over 10%, except in two compounds of Eu, whose values were 20 and 51% too high."}, "notes": ["HSE06, or a U, can also open a gap in a crystal that is really a metal, and an insulator's response then doesn't apply to it.", "The indices and the reflectance, at normal incidence, hold well below the gap and above the vibrations, and the polarisability is by Clausius and Mossotti's relation. A single permittivity is a mean over directions, and the single index and the reflectance follow from the mean electronic permittivity. The principal indices are listed lowest first, and the birefringence is their spread.", "Tensors have x along a and y in the plane of a and b, and a Born tensor is that of the atom at its site's listed position, with a row for each direction of the field. An element's sites are numbered in the structure's order.", "The structure's stability wasn't tested in HSE06.", "The remaining notes are on the crystal's structure and ground state.", "r²SCAN binds monovalent Cu in oxides too weakly against divalent Cu and the metal, by about 0.1 eV for each Cu atom in our test against measurement. So it makes Cu₂O unstable against CuO and Cu, though the real one is stable.", "Without a U, r²SCAN can turn an insulating oxide or halide with moments into a metal.", "r²SCAN can give a metal moments that are too large, or that the real one lacks, and can choose the wrong order."], "caution": "Some of these results are doubtful; see the notes after them.", "values": {"electronic_permittivity": 3.73, "refractive_index": 1.93, "principal_refractive_indices": [1.826, 1.926, 2.037], "birefringence": 0.211, "reflectance_below_the_gap": 0.101, "electronic_polarisability_Å3_per_formula_unit": 9.27, "electronic_permittivity_tensor": [[3.73, -0.29, 0.28], [-0.29, 3.75, -0.02], [0.28, -0.02, 3.72]], "born_charges_e": [{"site": "Cu1", "mean": 2.21, "tensor": [[1.89, -0.2, 0.26], [-0.2, 2.19, 0.14], [0.05, 0.17, 2.55]]}, {"site": "Cu2", "mean": 2.28, "tensor": [[2.46, 0.04, 0.18], [0.01, 2.48, -0.02], [-0.01, 0.16, 1.9]]}, {"site": "Cu3", "mean": 1.05, "tensor": [[1.5, -0.13, -0.06], [-0.01, 0.67, 0.04], [-0.03, 0.04, 0.97]]}, {"site": "Cu4", "mean": 1.09, "tensor": [[1.32, -0.37, 0.07], [-0.35, 0.79, -0.11], [0.07, -0.17, 1.17]]}, {"site": "P1", "mean": 3.42, "tensor": [[3.5, -0.35, -0.22], [0.14, 3.54, 0.15], [0.06, 0.31, 3.21]]}, {"site": "P2", "mean": 4.01, "tensor": [[4.03, -0.25, -0.36], [0.13, 3.93, 0.03], [0.17, -0.3, 4.06]]}, {"site": "O1", "mean": -1.57, "tensor": [[-2.5, 0.37, 0.34], [0.09, -1.15, -0.15], [0.18, -0.12, -1.06]]}, {"site": "O2", "mean": -1.87, "tensor": [[-2.19, -0.53, 0.02], [-0.69, -2.23, -0.12], [0.01, -0.18, -1.18]]}, {"site": "O3", "mean": -1.64, "tensor": [[-1.27, 0.21, -0.18], [0.23, -1.19, -0.04], [-0.26, -0.09, -2.45]]}, {"site": "O4", "mean": -1.94, "tensor": [[-1.39, 0.17, -0.58], [0.2, -2.38, 0.49], [-0.6, 0.57, -2.06]]}, {"site": "O5", "mean": -1.72, "tensor": [[-1.52, 0.34, -0.04], [0.05, -1.91, 0.51], [0.23, 0.32, -1.74]]}, {"site": "O6", "mean": -1.7, "tensor": [[-1.73, -0.08, 0.12], [-0.27, -2.29, -0.4], [-0.01, -0.38, -1.09]]}, {"site": "O7", "mean": -1.8, "tensor": [[-1.42, 0.27, 0.23], [0.23, -1.25, -0.39], [0.15, -0.23, -2.72]]}, {"site": "O8", "mean": -1.82, "tensor": [[-2.69, 0.53, 0.21], [0.43, -1.2, -0.14], [-0.01, -0.11, -1.57]]}]}, "structure": {"cell": {"a": 5.999, "b": 6.2, "c": 9.27, "alpha": 74.13, "beta": 84.31, "gamma": 79.59}, "sites": [["Cu", "2i", 0.026, 0.1162, 0.2286], ["Cu", "2i", 0.192, 0.3272, 0.4709], ["Cu", "2i", 0.4356, 0.1856, 0.8485], ["Cu", "2i", 0.4515, 0.6164, 0.8666], ["P", "2i", 0.1209, 0.6989, 0.1164], ["P", "2i", 0.2901, 0.805, 0.5019], ["O", "2i", 0.1245, 0.2561, 0.8305], ["O", "2i", 0.1337, 0.6453, 0.4783], ["O", "2i", 0.151, 0.7132, 0.9452], ["O", "2i", 0.1947, 0.0495, 0.4091], ["O", "2i", 0.2416, 0.4608, 0.1996], ["O", "2i", 0.245, 0.885, 0.1451], ["O", "2i", 0.2783, 0.8024, 0.6685], ["O", "2i", 0.4731, 0.2619, 0.5614]], "relaxed_in": "r²SCAN", "starting_structure": "a calculated one from the Materials Project"}, "ground_state": {"method": "r²SCAN", "program": "dft", "energy_above_hull_meV_per_atom": 24, "magnetic_order": "ferrimagnetic", "kind_of_order_is_decided_in_this_method": false}, "notes_on_the_results": {"notes": ["The crystal has no gap in r²SCAN, and a separate run found one of 1.06 eV in HSE06.", "Where the gap without exact exchange is narrow or closed, as it is here, HSE06's electronic permittivity can be far off.", "The remaining notes are on the crystal's structure and ground state.", "The ground state's Fermi level lies about 0.8 eV below a gap of about 0.9 eV, with 4 holes between them for every 28 atoms."]}, "run_times": {"this_property": ["HSE06 single point (28 atoms, 32 k-points, spin-polarised): 3.1 min on 16 vCPUs (Intel Xeon).", "HSE06 DFPT permittivity and Born charges with their ground state (28 atoms, 32 k-points, further k-points of its own for the field's response, spin-polarised): 67 min on 32 vCPUs (Intel Xeon).", "Together these used 37 vCPU-hours."]}}